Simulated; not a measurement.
{"formula": "C4H14Cl4N2Sn", "space_group": "P2_1/c", "property": "Mössbauer parameters", "of": {"nucleus": "119Sn"}, "method": {"name": "r²SCAN+rVV10", "program": "dft", "known_error": "In our tests its isomer shifts missed 27 measured ones by 0.12 mm/s on average, and its splittings were typically a quarter off, and too large for tin(II)."}, "notes": ["The parameters are for atoms at rest. Velocities are for the γ ray of 23.87 keV. The splitting has the sign of eQVzz, for the excited level's tabulated quadrupole moment Q of −132 mb (Stone, IAEA, INDC(NDS)-0833, 2021).", "The isomer shift is against CaSnO₃ or SnO₂, from the density at the nucleus by a straight line that is fitted to the measured shifts of 27 sites. How well it ranks similar crystals hasn't been tested.", "Spin–orbit coupling is left out, which can move the gradients at and beside Sn. In our tests it moved some heavy elements' by next to nothing, and Bi's in Bi₂Se₃ by over half.", "Where the asymmetry is near 1, the signs and Vzz's axis say little.", "The remaining notes are on the crystal's structure and ground state.", "In a crystal of molecules, the gap in r²SCAN+rVV10 was typically 35 to 45% narrower than by G₀W₀ in our tests."], "structure": {"cell": {"a": 6.266, "b": 7.982, "c": 11.914, "beta": 110.12}, "sites": [["N", "4e", 0.2966, 0.1728, 0.071], ["H", "4e", 0.1518, 0.0993, 0.598], ["H", "4e", 0.1522, 0.1305, 0.4498], ["H", "4e", 0.3451, 0.1941, 0.2539], ["H", "4e", 0.3928, 0.1354, 0.0212], ["H", "4e", 0.4098, 0.0802, 0.5676], ["H", "4e", 0.4028, 0.7161, 0.283], ["H", "4e", 0.4736, 0.015, 0.2146], ["Sn", "2a", 0, 0, 0], ["C", "4e", 0.2485, 0.1472, 0.5445], ["C", "4e", 0.4376, 0.1478, 0.1979], ["Cl", "4e", 0.0111, 0.0695, 0.8034], ["Cl", "4e", 0.2773, 0.7223, 0.5175]], "relaxed_in": "r²SCAN+rVV10", "starting_structure": "a measured one from the Crystallography Open Database"}, "values": {"sites": {"Sn": {"isomer_shift_mm_per_s": 0.71, "quadrupole_splitting_mm_per_s": 0.36, "Vzz_1e21_V_per_m2": -3.87, "asymmetry": 0.91, "Vzz_axis": "at 14° to its shortest bond (to N)"}}}, "ground_state": {"method": "r²SCAN+rVV10", "program": "dft", "energy_above_hull_meV_per_atom": 101, "magnetic_order": "none"}, "notes_on_the_results": {"notes": ["By Löwdin's projections, Sn's valence shell holds 1.04 s and 1.70 p electrons, of which the p orbital along the axis of Vzz holds 0.56 electrons, and the two across it 0.57 each on average. These counts move charge from anions to cations, so they compare only between sites with like neighbours, and to about 0.03 electron. In our tests an imbalance of under 0.2 electron followed the gradient poorly. In a few test crystals an s electron was worth about +3.6 mm/s of shift, and a p electron −0.4."]}, "run_times": {"this_property": ["r²SCAN+rVV10 single point with electric field gradients (50 atoms, 72 k-points): 17 s on 16 vCPUs (AMD EPYC).", "r²SCAN+rVV10 single point (50 atoms, 72 k-points): 30 s on 16 vCPUs (AMD EPYC).", "Together these used 13 vCPU-minutes."]}}